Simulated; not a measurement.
{"formula": "TaW4Ir5", "space_group": "P4/mmm", "property": "Bader charges", "method": {"name": "r²SCAN, with Bader's analysis of the density", "program": "our DFT code", "known_error": "In our tests on over 100 crystals, our DFT code's and VASP's mean charges of an element differed by 0.01 e in the median, and by about 0.3 e at most, in perchlorates, where our DFT code's match a calculation with all the electrons."}, "notes": ["Sites are numbered by element in the order of the structure's list, and are given only where an element's atoms differ by 0.05 e or more.", "A Bader charge is not an oxidation state: in a salt it's usually smaller, and in an alloy it also counts how the atoms share the space.", "Our own script averages the atoms' charges, and gives any maximum of the density on a bond between two like atoms of a non-metal or metalloid to those atoms.", "Electrons between the atoms, as in an electride, count as an atom's unless the density has a maximum there.", "The values leave out spin–orbit coupling."], "values": {"mean_charges_e": {"Ta": 1.21, "W": 0.92, "Ir": -0.98}, "charges_of_unlike_sites_e": {"Ir1": -0.92, "Ir2": -1.08, "Ir3": -0.91}, "mean_basin_volumes_Å3": {"Ta": 12.8, "W": 13.1, "Ir": 17.1}}, "structure": {"cell": {"a": 2.778, "c": 19.525}, "sites": [["Ta", "1a", 0, 0, 0], ["W", "2g", 0, 0, 0.2007], ["W", "2g", 0, 0, 0.4004], ["Ir", "1d", 0.5, 0.5, 0.5], ["Ir", "2h", 0.5, 0.5, 0.104], ["Ir", "2h", 0.5, 0.5, 0.3016]], "relaxed_in": "r²SCAN", "starting_structure": "a calculated one from the Alexandria database"}, "ground_state": {"method": "r²SCAN", "program": "our DFT code", "energy_above_hull_meV_per_atom": 60, "magnetic_order": "none"}, "run_times": {"this_property": ["Our DFT code, r²SCAN single point with Bader charges (10 atoms, 676 k-points): 36 s on 4 vCPUs (Intel Xeon)."]}}